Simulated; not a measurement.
{"formula": "Zr2PSe2", "space_group": "R-3m", "property": "optical response and colour of a metal", "method": {"name": "r²SCAN+rVV10", "program": "dft", "known_error": "In our tests on 21 metals, its reflectance near 633 nm missed the measured one by 4 percentage points in the median, but by 19 to 28 in copper, TiN and AuAl₂, and in an earlier test by 38 in VN."}, "notes": ["The spectrum is that of independent particles, without local fields or spin–orbit coupling. The free electrons' damping isn't calculated, but taken as 0.1 eV. The transitions between bands are smeared by 0.1 eV, and their lifetimes, which would smooth peaks and dips, are left out.", "A reflectance is a flat surface's at normal incidence, and the colour is that of its mirror reflection in daylight. They and ε are means over polarisations. The film is free-standing and has that mean ε, and the sunlight is AM1.5G. The sphere is far smaller than the wavelength, and a value for a range is a mean over photon energy. The dip is the lowest clear local minimum from 390 to 750 nm, and its place is only rough.", "Local fields would change ε most for light polarised perpendicular to its layers.", "The lowest plasmon is taken as the first energy at which ε₁ rises through zero with an ε₂ under 2, or under 5 if that zero is sharp. The strongest peak of energy loss can lie far higher. Over 8 eV ε₁ often grazes zero, so the plasmon can be many eV wide, and another zero could have counted. Its energy hasn't been tested against measurement."], "values": {"unscreened_plasma_energy_of_free_electrons_eV": 3.68, "least_unscreened_plasma_energy_over_polarisations_eV": 1.55, "polarisation_of_plasmon_and_onset": "across c", "lowest_plasmon_eV": 18.9, "interband_onset_eV": 0.48, "reflectance_percent": {"450 nm": 35, "550 nm": 31, "633 nm": 35, "650 nm": 35}, "permittivity_at_633_nm": {"ε1": 5.0, "ε2": 11}, "dip_in_reflectance": {"wavelength_nm": 530, "reflectance_percent": 30}, "interband_ε2": {"0.5 eV": 1.2, "0.75 eV": 9.8, "1 eV": 9.6, "1.25 eV": 8.3, "1.5 eV": 7.2, "2 eV": 9.5, "3 eV": 10, "5 eV": 9.6}, "colour_CIELAB": {"L*": 63, "a*": 5, "b*": -5, "C*": 7}, "sunlight_absorbed_by_an_opaque_piece_percent": 59, "daylight_through_a_10_nm_film_percent": 47, "width_of_hyperbolic_range_eV": 0.29, "absorption_of_a_small_sphere_in_water_um2_per_um3": {"400 to 700 nm": 12, "700 to 1350 nm": 9.3}, "mean_interband_ε2_from_800_to_2500_nm": 8.0}, "structure": {"cell": {"a": 3.736, "c": 27.797}, "sites": [["Zr", "6c", 0, 0, 0.3882], ["P", "3a", 0, 0, 0], ["Se", "6c", 0, 0, 0.2206]], "relaxed_in": "r²SCAN+rVV10", "starting_structure": "a calculated one, made by putting other elements into a structure from the Materials Project or the Crystallography Open Database and relaxing it with the learned potential PET-OMat"}, "ground_state": {"method": "r²SCAN+rVV10", "program": "dft", "energy_above_hull_meV_per_atom": 5, "magnetic_order": "none"}, "notes_on_the_results": {"notes": ["The free electrons' plasma energy is 3.68 eV (4.4 across c and 1.6 along c). The plasmon is given for light polarised across c, where the crystal conducts best. That polarisation's ε₁ first rises through zero at 1.53 eV, but with an ε₂ of 7.5 that is too damped to count as a plasmon. The lowest zero that is sharp, or has little loss, is the plasmon at 18.90 eV.", "Up to 8 eV, the mean ε₂ of the transitions between bands has local peaks of 9.9 at 0.9 eV, 11 at 1.8 eV, 13 at 3.9 eV and 7.0 at 7.2 eV. For light polarised across c, the ε₂ of the transitions between bands first reaches 1 at 0.48 eV. A clear window, in which it stays under 1 just above the plasmon, is looked for only where the plasmon lies under 5 eV.", "At 633 nm, by axis, ε is 4.3 + 6.2i across c and 6.6 + 19i along c. Depending on the polarisation, it reflects 28% across c and 49% along c, a contrast of 21 points.", "Between 0.5 and 5 eV, a small sphere of it in water absorbs with its most prominent peak at 1.54 eV, where its cross-section for each volume is 13 μm² per μm³ and ε is 0.18 + 7.3i for the polarisation that absorbs most. By 5 eV that cross-section has risen further, to 48. The sphere's plasmon needs ε₁ near −3.5 and a small ε₂.", "From 0.41 eV to 0.70 eV the crystal is hyperbolic: ε₁ is negative for one polarisation and positive for another, and in both larger in size than ε₂. The loss matters least at 0.47 eV, where ε is −61 + 19i across c and 7.5 + 2.3i along c. Its lower end is set by the positive ε₁, and just beyond it ε is 3.1 + 3.5i along c. Its upper end is set by the negative ε₁, and just beyond it ε is −16 + 16i across c."]}, "run_times": {"this_property": ["r²SCAN+rVV10 single point with independent-particle optics (5 atoms, 675 k-points, 74 bands, k·p interpolation between the k-points): 41 s on 4 vCPUs (AMD EPYC)."]}}